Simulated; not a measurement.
{"film": "CoSi2", "face": "CoSi₂(110)", "precursor": "CoCl2", "co_reactants": ["SiH4"], "about": "A calculated cycle of thermal atomic layer deposition (ALD), in growth on one face of the film itself, so it says nothing of nucleation on another material. Its values are calculated, and use a measurement only where they say so. The precursor and the process may never have been tried, and volatility wasn't calculated. * marks an adsorbed species, (g) a gas and (s) a solid. Formulas show which atoms are joined, and no multiple bonds.", "caveat": "In rev-vdW-DF2's tests of this slab with Cl, CO and an adatom, a finer k-mesh than the energies' moved an energy of adsorption by up to 0.03 eV (1.8%), a wider cell (where the site was the same) by 0.02 eV (1.3%), and more held layers by 0.03 eV (1.8%), where the percentages are of those energies' mean size.", "series": ["Thermal ALD on CoSi₂(110) with SiH4, in which the metal's precursor changes", "Thermal ALD on CoSi₂(110) from CoCl2, in which the co-reactant changes", "Thermal ALD from CoCl2 and SiH4, in which the film or its face changes"], "conditions": "CoCl2 at 10 Pa for 2 s, then SiH4 at 100 Pa for 10 s, each followed by 5 s in vacuum. Single CoCl2 units are in equilibrium with larger molecules, which are taken to land as such units with no barrier.", "method": {"slab": "The slab was cut from the crystal at rev-vdW-DF2's lattice (a = 5.349 Å), and is 7.6 Å thick, with its lowest 60% of atoms held and Co and Si outermost. In rev-vdW-DF2 its surface energy is 16% above that of the lowest face that was tried, (111), at chemical potentials midway between those of the film's equilibria with its two neighbouring solids.", "dft": "Plane-wave PAW DFT in our DFT code. Each adsorbed fragment and each step was calculated alone on a slab about 11 to 14 Å wide. Learned potentials proposed poses and paths, and rev-vdW-DF2 gave the structures and the adsorbates' harmonic vibrations. r²SCAN+rVV10, optB88-vdW and RPBE are single points on those. optB88-vdW is close kin to rev-vdW-DF2, so their agreement shows little. RPBE has no dispersion, and can leave a molecule unbound on those structures, which acts as a false barrier to its landing, so its kinetics means little for bulky precursors.", "network": "The steps were listed by rule: the loss of each ligand, the scissions of small fragments, chosen transfers of H and of ligands, and the ways to volatile products. A step outside that list may be faster. A metal complex or silane that any of our cycles doses is taken only in the pose in which it lands, even where a step makes it on the face. Some have a form that is lower by 0.2 to about 2 eV, so such a step can be far too slow.", "rates": "Harmonic transition-state theory, on the adsorbates' own modes less a saddle's lowest, with those under 50 cm⁻¹ raised to that, and ideal gases with their full entropy. There's no tunnelling, and equivalent paths count once. Diffusion and a molecule's landing in its adsorbed state are assumed to have no barrier. An atom joins or leaves a solid, with no barrier, as a bare adatom. On a flat face a lone one usually lies well above the solid, so the last ligand may leave more easily at a real step or island. A metal atom can also do so with one of the face's O, as at a kink, and in a further run with one halogen. Either can give etching, which may or may not be real. Where DFT's layers of a compound film's own elements, or of Al or Zn, gather into islands, atoms also pass straight between those and the solids, which can speed etching as well as growth, though a step's values are a lone adatom's. Other atoms first have to leave theirs.", "simulation": "Our own mean-field rate equations, with 15 sites a nm² and nothing fitted to measurements, ran from the clean face for up to 100 cycles. Residues can go on building up for thousands, so even a growth that isn't marked as still changing may later fall, or stop. By-products never return, one with a metal, Si or B but no C or H leaves no faster than its vapour pressure in that functional allows (where it isn't also a reactant, and the calculated solids and 100 Pa of O2 can make it up; RPBE's is often many powers of ten above the others', and can give false etching), and the face keeps its structure. In a cycle, residues stay on top and block the face, and a solid that their chemical potentials favour is only noted. The precursor was also run by itself, on the steps that all its cycles on this face share, and once more with its metal's carbides, nitrides, oxides and phosphides free to grow and one atomic layer of the film within reach. Any carbon of its own can also become graphite, with no barrier, in a third such run, and in no other. In those three its own O, and its N except on a nitride, are crowded as its other fragments are. No other solid has a surface of its own, so the model can miss the growth of an oxide that ends a real window. The cycles ended sooner only where they repeated exactly, or were very slow to integrate. Any others are marked as still changing if their deposit varied by over 5% plus 0.005 atoms a nm² in the last 30, unless they swing. A swing's mean can depend on the time steps. The metal and each calculated compound of the film's two elements can grow, with no barrier to nucleation or to mixing, though a bare metal atom reaches a compound only through its pure solid, and one atomic layer of the earlier film can react in each cycle, or in the whole of a reactant's run by itself. Many windows rest on that depth. Si or B that nothing takes up stays adsorbed, so its dose limits itself by assumption. Bare foreign adatoms that are under 1e-20 a site name no solid, unless the face also holds islands of them, or bare carbon chains.", "crowding": "A fragment's binding weakens as in DFT's layers of it, or of one with the same two or more atoms other than H, and steeply beyond the densest, which a small cell can make too sharp for a large ligand. Any other, and NH3, is raised by the layer's spreading pressure times its van der Waals footprint, and if it's volatile by at most its binding. Any attraction in DFT's layers is left out, unless single atoms gather into islands. A gas with a calculated vapour pressure counts as volatile above 1e-4 Pa, a sharp switch that can itself start or stop the growth. Only this cycle's own layers lend their curves, so another cycle on this face may crowd the same fragment differently. A molecule that may lie on top of the layer takes almost no room, so one that evaporates slowly can pile up past a layer. A metal complex's saddle is raised as its reactants are, and any other by the mean of its two sides. There are no hydrogen bonds between unlike species, so NH3 and H2O are hindered too much. In 5678 of our rev-vdW-DF2 calculations of a fragment or a saddle in a layer of another, made after this rule was chosen, the mean rise was 0.52 eV, and 0.80 eV by this rule, whose mean error was 0.50 eV (77% of the rises' mean size). 40% of those layers were of O, CO, Cl or F, and 75% on pure metals. A full layer can jam, since a step's products need their whole size in it, which can give a false lack of growth. Growth can be very sensitive to those sizes: making one residue 7% smaller cut one cycle's a hundredfold, and giving fragments that differ only in H their own sizes, in place of one, moved some onsets by over 200 K, in several functionals alike. The model also assumes that H crowds only H, that bare metal atoms crowd only each other, that a co-reactant's own O, N, halogen, Si, B, Al or Zn species crowd only each other (but for O beside a halide or oxide precursor), and that all the rest crowd each other. In DFT's layers those groups do crowd each other. The assumption stands in for a real layer's defects and for reactions on top of it, so the groups' amounts can add up to more than a real face holds. One further run has a single group."}, "checks_against_measurements": ["This model missed our pass mark against published processes (70% of each outcome right, and temperatures within 50 K, better than guessing their median and 75% in order). So did an earlier version, whose cases guided its changes. It ran at its own doses, on flat faces, and is fitted to no case, but wasn't built blind to any. Growth counted, self-limited or not, at any temperature that the paper tried, unless one foreign solid stayed favoured. The figures are rev-vdW-DF2's. Its new cases are too few for a pass. Of 6 processes that grew the metal, it grew it in 3, but all of those are just old cases with one more dose. In 6 that grew an oxide or a nitride, it grew no metal, but nothing else either. For 7 precursors, its temperatures of decomposition were a mean 219 K from the published ones (42% of the absolute temperature; +162 K with its sign), or 120 K (23%; +40 K) if their carbon can become graphite, against 85 K for guessing their median. Many of the published ones are only upper bounds, and one is disputed. On the old cases, which are no test of the changes, it grew the metal in 19 of the 24 that did (RPBE in 4, and rev-vdW-DF2 in 2 if every adsorbate crowds every other), and wrongly in 3 of the 11 that didn't. It was off by 78 K (16%; +58 K) in 18 lowest reported temperatures of growth, against 47 K for guessing, and by 267 K (50%; +255 K) in 8 of decomposition, or 126 K (24%; +37 K) with graphite, against 86 K. Temperatures outside 50 to 650 °C count as those ends, and without graphite 9 of the 15 precursors didn't decompose below 650 °C. Most of the processes that grew the metal burn the ligands of Ru, Rh or Ir, and none confirms the model's growth from a chloride, or of a silicide or an aluminide.", "The model also missed our pass mark on published processes for Co, Cu, Ni, Pt, W and four nitrides, with no silicide or aluminide among them. They were listed beforehand, but the model was then changed after runs on closely related cycles, and a few weren't calculated. In rev-vdW-DF2 it grew the metal in 13 of 15 that did (7 if every adsorbate crowds every other, and 4 in RPBE), though two of those were only a Cu precursor's own decomposition. The count stayed at 13 until more of nitrogen's steps were added, which made it 14, but that came after these results had been seen, so the gain is no test. It grew the metal in just 2 of 12 more that had been set aside as poorer tests. It grew a conducting nitride in 2 of 10 that did, and only from 450 °C. Of 28 that gave an oxide, another nitride or nothing, it wrongly grew the conductor in 11 (4 with that crowding), and nothing in 14. With O₂ or O₃ as the only co-reactant, all 12 processes of Co, Cu, Ni and W really gave oxides, but it gave the metal in 7. It was off by a mean 122 K (23% of the absolute temperature; +89 K with its sign) in 11 lowest reported temperatures of growth, most of all on the nitrides, against 79 K for guessing their median. In 11 temperatures of decomposition, many only bounds and none on Cu or Ni, it was off by 264 K (51%; +264 K), or 135 K (26%; +84 K) with graphite, against 66 K. Those figures count as 650 °C the 2 that didn't grow below that, and the 7 that didn't decompose (1 with graphite).", "Against the tabulated enthalpies of 26 whole reactions of 12 precursors (halides, carbonyls and RuO₄), for each molecule of precursor, the mean absolute error was 1.57 eV (47% of the mean size) in rev-vdW-DF2, 1.59 (47%) in r²SCAN+rVV10, 1.94 (57%) in optB88-vdW and 1.76 (52%) in RPBE. Every one was too far uphill in every method, so the methods' spread doesn't show this error. VASP repeated three of them in all but RPBE, and was a further 0.05 to 0.36 eV uphill (2% to 13% of the error). In rev-vdW-DF2, 93 differences between them of over 0.3 eV (5.1 on average) were 15% off, and 95% had the right sign. So rev-vdW-DF2 missed our pass mark (0.5 eV and 15%). For 3 that burn two precursors' ligands, the mean absolute error was 5.53 eV (8.9% of the mean size) in rev-vdW-DF2, 4.46 (7.1%) in r²SCAN+rVV10, 5.67 (9.1%) in optB88-vdW and 4.88 (7.8%) in RPBE. So rev-vdW-DF2 missed our pass mark (the same).", "Against 15 barriers of small molecules on Ru, Rh, Ir and NiAl, derived from measurements (three are those of functionals that match molecular beams, one of them RPBE), the mean absolute error was 0.41 eV (46% of the mean size) in rev-vdW-DF2, 0.50 (55%) in r²SCAN+rVV10, 0.35 (39%) in optB88-vdW and 0.16 (18%) in RPBE. On average rev-vdW-DF2 put the 7 from the gas 0.56 eV (77%) too low, the 5 splittings on the surface 0.29 eV (31%) too low and the 3 recombinations 0.28 eV (22%) too high. In rev-vdW-DF2, 29 differences between them of over 0.2 eV (0.87 on average) were 58% off, and 86% had the right sign. So rev-vdW-DF2 missed our pass mark (0.2 eV and 25%, with differences under 50% off and 85% right in sign). RPBE met it. Trends between faces are barely tested. No measured case had a halogen, a precursor or a large ligand, or was on Mo or a silicide.", "Against 9 binding energies of H, O and small molecules on Ru, Rh and Ir, derived from measurements, the mean absolute error was 0.33 eV (29% of the mean size) in rev-vdW-DF2, 0.49 (43%) in r²SCAN+rVV10, 0.33 (29%) in optB88-vdW and 0.29 (25%) in RPBE. In rev-vdW-DF2, all of them were too strong. RPBE's error is mostly that of NH₃ and two alkanes, which it binds too weakly or not at all. In rev-vdW-DF2, 7 differences between them of over 0.2 eV (0.61 on average) were 25% off, and 100% had the right sign. So rev-vdW-DF2 missed our pass mark (0.2 eV and 25%, with differences under 50% off and 85% right in sign). Trends between faces are barely tested. No measured case had a halogen, a precursor or a large ligand, or was on Mo or a compound."], "this_network": {"fragments": 23, "steps": {"with a saddle": 27, "with no saddle on their lowest proposed path": 1, "with an estimated top": 1, "dropped, since a fragment of theirs falls apart by itself": 2}, "layers": 7}, "how_steps_are_given": "Each functional's list is the reaction energy and the barrier (electronic, in eV), and log10 of the rate constant per second at 200, 300 and 400 °C. All are for the bare face, and count from reactants that lie apart, so crowding changes them. A rate is the constant times each reactant's coverage, and a landing's is for one site at its dose's pressure. The bonds and the prefactor are rev-vdW-DF2's, and the prefactor goes with the electronic barrier at 300 °C. The lists of fastest steps rank only scissions, chosen transfers and desorption, and not additions or most other reverse steps, which may be faster.", "cycle": {"simulation": "rev-vdW-DF2's at 125 °C", "outcome": "self-limited growth; a dose converts or removes nearly all of the main solid within reach, so the amounts may depend on that assumed depth", "its last cycle's balance for each Co atom, to two figures, without traces but with side reactions, which an endless supply of gas can make huge": "0.43 [CoCl2]2(g) + 0.14 CoCl2(g) + 2.5 SiH4(g) → CoSi2(s) + 0.47 SiCl4(g) + 0.059 SiCl2(g) + 5.1 H2(g)", "route": "One closed route along that cycle's net flows, for one unit of CoSi2. Others run beside it, so its net reaction needn't be the balance.", "net": {"reaction": "1/2 [CoCl2]2(g) + 5/2 SiH4(g) → CoSi2(s) + 1/2 SiCl4(g) + 5 H2(g)", "electronic energy, and free energy at 200, 300 and 400 °C with each gas at 1 bar, in eV": {"rev-vdW-DF2": [-4.09, -5.15, -5.34, -5.55], "r²SCAN+rVV10": [-3.48, -4.54, -4.73, -4.94], "optB88-vdW": [-3.64, -4.69, -4.89, -5.09], "RPBE": [-3.03, -4.09, -4.28, -4.49]}, "agreement": "The functionals agree on the sign at 300 °C, where they differ by up to 1.06 eV, or 22% of its mean size.", "by_other_methods": {"about": "Enthalpy at 298 K, partly from measurement. The gases and the solid's free atoms are in each method, in Gaussians, with rev-vdW-DF2's vibrations. The atoms condense by their elements' measured enthalpies of sublimation (CRC Handbook, 2000), and a compound forms from its elements in rev-vdW-DF2. It has no spin–orbit coupling, whose lowering of a heavy atom would put deposition further downhill. No rate or simulation uses it. Against the tabulated enthalpies of 12 reductions of gaseous halides and oxides by H₂, the mean absolute error was 0.46 eV (20% of the mean size) in ωB97M-V, 0.55 (23%) in ωB97M(2) and 0.35 (15%) in CCSD(T). So ωB97M-V missed our pass mark (0.5 eV and 15%). On the 26 reactions by which the slabs' methods were checked, the mean absolute error was 0.72 eV (21% of the mean size) in ωB97M-V, 0.85 (25%) in ωB97M(2) and 0.32 (9.4%) in CCSD(T). On the 3 that burn ligands, the mean absolute error was 1.68 eV (2.7% of the mean size) in ωB97M-V, 1.68 (2.7%) in ωB97M(2) and 0.32 (2.1%) in CCSD(T) (on the 1 that gave a value). No scored case had Rh or Ir. The double hybrid ωB97M(2) can break down on Ni and Co complexes: it gives 4.0 eV for Ni(CO)4 → Ni + 4 CO, over twice CCSD(T)'s 1.9. No scored case had Co.", "enthalpy_at_25_°C_eV": {"ωB97M-V": -3.58, "ωB97M(2)": -3.5}}}, "doses": [{"dose": "CoCl2", "sum": "1/2 [CoCl2]2(g) + Si* → 1/2 Co2Si(s) + 1/2 SiCl4(g)", "steps": [{"step": "[CoCl2]2(g) → 2 CoCl2*", "times": "1/2", "rev-vdW-DF2": [-5.48, 0.0, 3.7, 3.6, 3.3], "r²SCAN+rVV10": [-4.46, 0.0, 3.7, 3.5, 2.7], "optB88-vdW": [-5.31, 0.0, 3.7, 3.6, 3.1], "RPBE": [-3.5, 0.0, 3.1, 1.4, 0.1]}, {"step": "CoCl2* → CoCl* + Cl*", "rev-vdW-DF2": [-0.86, 0.24, 11.1, 11.6, 11.9], "r²SCAN+rVV10": [-1.0, 0.1, 12.6, 12.8, 12.9], "optB88-vdW": [-0.68, 0.35, 10.0, 10.6, 11.1], "RPBE": [-0.76, 0.34, 10.1, 10.7, 11.2], "bonds_at_the_saddle": "Co–Cl 2.44 Å", "log10_prefactor": 13.7}, {"step": "CoCl* → Co* + Cl*", "rev-vdW-DF2": [-0.51, 0.05, 11.8, 11.8, 11.9], "r²SCAN+rVV10": [-0.54, 0.11, 11.1, 11.3, 11.4], "optB88-vdW": [-0.54, 0.0, 12.3, 12.3, 12.3], "RPBE": [-0.55, 0.0, 12.5, 12.5, 12.4], "bonds_at_the_saddle": "Co–Cl 2.80 Å", "log10_prefactor": 12.3}, {"step": "Co* → Co(s)", "reaction_energy_eV": {"rev-vdW-DF2": 1.18, "r²SCAN+rVV10": 1.08, "optB88-vdW": 1.07, "RPBE": 1.26}}, {"step": "1/2 Co(s) + Si* → 1/2 CoSi2(s)", "times": "2", "reaction_energy_eV": {"rev-vdW-DF2": -0.68, "r²SCAN+rVV10": -0.55, "optB88-vdW": -0.61, "RPBE": -0.56}}, {"step": "CoSi2(s) → CoSi(s) + Si*", "reaction_energy_eV": {"rev-vdW-DF2": 0.18, "r²SCAN+rVV10": 0.16, "optB88-vdW": 0.19, "RPBE": 0.08}}, {"step": "2 CoSi(s) → Co2Si(s) + Si*", "times": "1/2", "reaction_energy_eV": {"rev-vdW-DF2": 1.03, "r²SCAN+rVV10": 0.91, "optB88-vdW": 0.87, "RPBE": 0.94}}, {"step": "Cl* + Si* → SiCl*", "times": "1/2", "rev-vdW-DF2": [-0.43, 0.52, 7.6, 8.6, 9.2], "r²SCAN+rVV10": [-0.47, 0.76, 5.0, 6.4, 7.4], "optB88-vdW": [-0.31, 0.54, 7.4, 8.4, 9.1], "RPBE": [-0.6, 0.61, 6.7, 7.8, 8.6], "bonds_at_the_saddle": "Si–Cl 2.77 Å", "log10_prefactor": 13.1}, {"step": "SiCl* + Cl* → SiCl2*", "times": "1/2", "rev-vdW-DF2": [0.48, 0.82, 4.3, 5.8, 6.9], "r²SCAN+rVV10": [0.7, 1.01, 2.3, 4.2, 5.5], "optB88-vdW": [0.32, 0.79, 4.6, 6.1, 7.1], "RPBE": [0.48, 0.82, 4.3, 5.8, 6.9], "bonds_at_the_saddle": "Si–Cl 2.61 Å", "log10_prefactor": 13.1}, {"step": "SiCl2* + Cl* → SiCl3*", "times": "1/2", "rev-vdW-DF2": [0.01, 0.16, 10.7, 11.0, 11.2], "r²SCAN+rVV10": [0.1, 0.22, 10.1, 10.5, 10.8], "optB88-vdW": [0.0, 0.18, 10.6, 10.9, 11.1], "RPBE": [-0.01, 0.16, 10.8, 11.1, 11.3], "bonds_at_the_saddle": "Cl–Si 2.56 Å", "log10_prefactor": 12.5}, {"step": "SiCl3* + Cl* → SiCl4*", "times": "1/2", "rev-vdW-DF2": [0.99, 1.46, -3.2, -0.5, 1.4], "r²SCAN+rVV10": [1.09, 1.69, -5.7, -2.5, -0.3], "optB88-vdW": [0.89, 1.39, -2.5, 0.1, 1.9], "RPBE": [0.53, 1.34, -1.9, 0.6, 2.3], "bonds_at_the_saddle": "Si–Cl 2.06 Å", "log10_prefactor": 12.3}, {"step": "SiCl4* → SiCl4(g)", "times": "1/2", "rev-vdW-DF2": [0.42, 0.42, 11.8, 12.4, 12.7], "r²SCAN+rVV10": [0.51, 0.51, 10.9, 11.6, 12.1], "optB88-vdW": [0.53, 0.53, 10.6, 11.4, 11.9], "RPBE": [-0.26, 0.0, 13.0, 13.1, 13.1], "log10_prefactor": 16.1}]}, {"dose": "SiH4", "sum": "1/2 Co2Si(s) + 5/2 SiH4(g) → CoSi2(s) + 5 H2(g) + Si*", "steps": [{"step": "SiH4(g) → SiH3* + H*", "times": "5/2", "note": "No minimum was found for SiH4*, whose pieces stand for it.", "rev-vdW-DF2": [-1.28, 0.0, 5.2, 5.1, 5.1], "r²SCAN+rVV10": [-1.64, 0.0, 5.2, 5.1, 5.1], "optB88-vdW": [-1.17, 0.0, 5.2, 5.1, 5.1], "RPBE": [-0.72, 0.0, 5.2, 5.1, 5.1]}, {"step": "SiH3* → SiH2* + H*", "times": "5/2", "rev-vdW-DF2": [0.03, 0.17, 11.9, 12.2, 12.4], "r²SCAN+rVV10": [-0.13, 0.16, 12.1, 12.3, 12.5], "optB88-vdW": [0.15, 0.2, 11.6, 11.9, 12.2], "RPBE": [0.06, 0.19, 11.7, 12.0, 12.3], "bonds_at_the_saddle": "Si–H 2.33 Å", "log10_prefactor": 13.7}, {"step": "SiH2* → SiH* + H*", "times": "5/2", "rev-vdW-DF2": [-0.36, 0.02, 12.9, 12.9, 12.9], "r²SCAN+rVV10": [-0.53, 0.0, 13.0, 13.1, 13.1], "optB88-vdW": [-0.28, 0.09, 12.2, 12.3, 12.4], "RPBE": [-0.4, 0.0, 13.0, 13.1, 13.1], "bonds_at_the_saddle": "Si–H 2.02 Å", "log10_prefactor": 13.1}, {"step": "SiH* → Si* + H*", "times": "5/2", "rev-vdW-DF2": [0.36, 0.63, 7.0, 8.1, 8.9], "r²SCAN+rVV10": [0.41, 0.77, 5.5, 6.9, 7.9], "optB88-vdW": [0.27, 0.56, 7.8, 8.8, 9.5], "RPBE": [0.41, 0.68, 6.4, 7.7, 8.5], "bonds_at_the_saddle": "Si–H 2.20 Å", "log10_prefactor": 13.7}, {"step": "Co2Si(s) + Si* → 2 CoSi(s)", "times": "1/2", "reaction_energy_eV": {"rev-vdW-DF2": -1.03, "r²SCAN+rVV10": -0.91, "optB88-vdW": -0.87, "RPBE": -0.94}}, {"step": "CoSi(s) + Si* → CoSi2(s)", "reaction_energy_eV": {"rev-vdW-DF2": -0.18, "r²SCAN+rVV10": -0.16, "optB88-vdW": -0.19, "RPBE": -0.08}}, {"step": "2 H* → H2*", "times": "5", "rev-vdW-DF2": [0.13, 0.34, 10.7, 11.4, 11.8], "r²SCAN+rVV10": [0.29, 0.49, 9.2, 10.1, 10.7], "optB88-vdW": [0.09, 0.34, 10.7, 11.4, 11.8], "RPBE": [0.07, 0.31, 11.1, 11.7, 12.1], "bonds_at_the_saddle": "H–H 1.38 Å", "log10_prefactor": 14.4}, {"step": "H2* → H2(g)", "times": "5", "rev-vdW-DF2": [0.39, 0.39, 11.3, 11.8, 12.2], "r²SCAN+rVV10": [0.52, 0.52, 9.9, 10.7, 11.2], "optB88-vdW": [0.36, 0.36, 11.6, 12.1, 12.4], "RPBE": [0.22, 0.22, 13.0, 13.1, 13.1], "log10_prefactor": 15.3}]}]}, "competing_reactions": {"fastest_steps_of_each_reactant_and_ligand": {"CoCl2*": [{"step": "CoCl2* → CoCl* + Cl*", "values": "as above"}, {"step": "CoCl2* + Si* → CoCl* + SiCl*", "note": "Its top is the highest of several saddles.", "rev-vdW-DF2": [-1.29, 0.44, 8.3, 9.1, 9.6], "r²SCAN+rVV10": [-1.47, 0.61, 6.4, 7.5, 8.3], "optB88-vdW": [-1.0, 0.42, 8.5, 9.2, 9.8], "RPBE": [-1.36, 0.44, 8.2, 9.0, 9.6], "bonds_at_the_saddle": "Co–Cl 2.17 Å, Cl–Si 2.92 Å", "log10_prefactor": 12.9}, {"step": "CoCl2* + SiH3* → CoCl* + SiH3Cl*", "note": "In DFT further bonds parted beyond its top.", "rev-vdW-DF2": [0.08, 1.06, 2.0, 3.9, 5.3], "r²SCAN+rVV10": [0.18, 0.87, 4.0, 5.6, 6.7], "optB88-vdW": [0.13, 1.04, 2.2, 4.1, 5.5], "RPBE": [0.0, 1.02, 2.4, 4.3, 5.6], "bonds_at_the_saddle": "Co–Cl 4.35 Å, Cl–Si 2.62 Å", "log10_prefactor": 13.3}, {"step": "CoCl2* → CoCl2(g)", "rev-vdW-DF2": [3.52, 3.52, -18.9, -12.5, -8.1], "r²SCAN+rVV10": [2.94, 2.94, -12.7, -7.4, -3.7], "optB88-vdW": [3.4, 3.4, -17.6, -11.5, -7.2], "RPBE": [2.27, 2.27, -5.7, -1.6, 1.2], "log10_prefactor": 18.4}]}, "the_precursor_alone": {"about": "One dose and purge of the precursor on the clean face at 400 °C, in rev-vdW-DF2's simulation.", "gases_given_off_less_taken_up_per_nm2": {"CoCl2(g)": -14, "Cl2(g)": 14, "[CoCl2]2(g)": -11, "SiCl4(g)": 9.7, "SiCl2(g)": 0.32}, "left_on_each_nm2": {"Co*": 5.0, "CoCl*": 4.9, "Cl*": 0.1}, "doubt": "For its gases to leave at 400 °C, the model's crowding has to weaken their binding: Cl2's by at least 1.6 eV. On a real face they may stay, or react in another way.", "one_of_its_routes": "CoCl2(g) → Co(s) + Cl2(g)", "steps": [{"step": "CoCl2(g) → CoCl2*", "rev-vdW-DF2": [-3.52, 0.0, 1.3, 2.7, 3.5], "r²SCAN+rVV10": [-2.94, 0.0, 2.1, 3.2, 3.7], "optB88-vdW": [-3.4, 0.0, 1.7, 3.0, 3.6], "RPBE": [-2.27, 0.0, 3.7, 3.8, 3.8]}, {"step": "CoCl2* → CoCl* + Cl*", "values": "as above"}, {"step": "CoCl* → Co* + Cl*", "values": "as above"}, {"step": "2 Cl* → Cl2(g)", "note": "No minimum was found for Cl2*, whose pieces stand for it.", "rev-vdW-DF2": [3.93, 3.93, -25.5, -18.3, -13.3], "r²SCAN+rVV10": [4.42, 4.42, -30.7, -22.6, -17.0], "optB88-vdW": [3.95, 3.95, -25.8, -18.6, -13.5], "RPBE": [3.21, 3.21, -17.9, -12.1, -8.0], "log10_prefactor": 16.2}, {"step": "Co* → Co(s)", "values": "as above"}]}, "by_thermodynamics": {"about": "Each reactant's most favourable overall reaction by itself or with the film, whatever its rate, among the calculated solids and this network's gases, by rev-vdW-DF2's free energy at 300 °C.", "CoCl2": {"reaction": "3 CoSi2(s) + [CoCl2]2(g) → 5 CoSi(s) + SiCl4(g)", "electronic energy, and free energy at 200, 300 and 400 °C with each gas at 1 bar, in eV": {"rev-vdW-DF2": [-6.18, -5.7, -5.6, -5.5], "r²SCAN+rVV10": [-4.84, -4.35, -4.26, -4.16], "optB88-vdW": [-5.68, -5.19, -5.1, -5.0], "RPBE": [-5.32, -4.83, -4.74, -4.64]}, "agreement": "The functionals agree on the sign at 300 °C, where they differ by up to 1.34 eV, or 27% of its mean size."}, "SiH4": {"reaction": "SiH4(g) → Si(s) + 2 H2(g)", "electronic energy, and free energy at 200, 300 and 400 °C with each gas at 1 bar, in eV": {"rev-vdW-DF2": [-0.24, -0.74, -0.84, -0.94], "r²SCAN+rVV10": [-0.18, -0.69, -0.78, -0.88], "optB88-vdW": [-0.2, -0.7, -0.8, -0.9], "RPBE": [0.0, -0.51, -0.6, -0.7]}, "agreement": "The functionals agree on the sign at 300 °C, where they differ by up to 0.24 eV, or 32% of its mean size."}}, "decomposition_in_the_gas": {"method": "Single points in Gaussian bases in our DFT code, on PBE0-D3(BJ) structures, for the single steps that a search with the learned potential OrbMol-v2 found likeliest. Saddles have transition-state theory's rates, and bonds that break without one a ceiling, from rejoining at every collision. The rates are for 10 Pa of the vapour in 100 Pa of N2, and are forward ones alone, so less is lost where the products rejoin. Surfaces, chains and routes of several steps aren't counted, and can be far faster. Against 5 measured rates of silanes' and aluminium alkyls' eliminations at high pressure, the rates were off by a mean factor of 18.1 in ωB97M-V, 19.8 in PBE0-D3(BJ) and 86.0 in r²SCAN-D4. As free-energy barriers, in ωB97M-V, 8 differences between them of over 0.2 eV (0.68 on average) were 29% off, and 100% had the right sign. So ωB97M-V missed our pass mark (tenfold, with differences under 50% off and 85% right in sign). No transition metal's rate was checked, nor the slowing at low pressure. These rates aren't in the simulation.", "CoCl2": {"fastest_at_400_°C": "CoCl2 → CoCl + Cl", "doubts": ["The splitting of Co2Cl4 isn't counted as decomposition. In ωB97M-V, under 0.1% of the formula units in 10 Pa are single CoCl2 at 100 °C, and 99.2% at 400 °C. The total lacks their reactions with each other, and the oligomers' own channels."], "log10 of a ceiling on the calculated channels' forward rate per second at 200, 300 and 400 °C": {"ωB97M-V": [-34.8, -26.1, -20.5], "PBE0-D3(BJ)": [-35.9, -26.8, -21.1], "r²SCAN-D4": [-36.8, -27.6, -21.7], "ωB97M(2)": [-34.3, -25.6, -20.1], "CCSD(T)": [-36.7, -27.6, -21.9]}}, "SiH4": {"fastest_at_400_°C": "SiH4 → SiH2 + H2", "doubts": ["This molecule is one of the check's. At 837 °C and high pressure, ωB97M-V's rate for single molecules is 7.4 times too slow."], "log10 of the calculated channels' forward rate per second at 200, 300 and 400 °C": {"ωB97M-V": [-13.9, -9.4, -6.3], "PBE0-D3(BJ)": [-14.8, -10.2, -6.9], "r²SCAN-D4": [-15.2, -10.5, -7.2], "ωB97M(2)": [-14.9, -10.2, -7.0], "CCSD(T)": [-14.4, -9.8, -6.7]}}}}, "simulated_growth": {"about": "Simulated every 25 °C. Growth is the metal's atoms a nm² in the last cycle, and counts from 0.15. It's unlimited, as in chemical vapour deposition, if it's over 30 or if a dose of the precursor by itself still deposits over a quarter as much after 200 to 1,900 s of it, on the shared steps, which lack any traps or routes that this cycle's add. That deposit may then still be changing, by tenfold or more. What one reactant deposits otherwise is named at about that share, and etching is a net loss of the metal. Such rates assume an endless supply of gas. Self-limited growth needn't be saturated, since the cycle may clear the residues that stop a reactant by itself. A window is where growth is self-limited, the metal's share of the deposit is within 9 at.% of the film's, the precursor doesn't go on depositing with its residues, and no foreign solid is named. One is named only if it's favoured at the end of every dose (in unlimited growth, of the precursor's), among the elements and the incomplete set of compounds, nearly all binary, that were calculated. The face also has to hold over one atom a nm² of each of its foreign elements, even if only in whole ligands, so a solid may be favoured within a window too. Of several, the one that gains most for each of its atoms is named, though another may be more stable. Where the cycles swing, and no solid passes that test in all of them, one that passes it in over half of them is named. All four functionals put every checked deposition from a halide, a carbonyl or RuO4 too far uphill, by about half of its enthalpy's mean size, so a lack of growth, or etching, may be false even where they agree.", "doubt": "For this halide the functionals may err downhill. rev-vdW-DF2's enthalpy of 1/2 [CoCl2]2(g) → Co(s) + Cl2(g) at 25 °C is 0.99 eV, 40% under ωB97M-V's 1.66 (which uses the metal's measured sublimation), and optB88-vdW's is near it. So their growth, above all by the precursor alone, may be false or begin too cold. Any metal from the precursor by itself grows at this compound face's rates, though it would soon cover the face, so such growth may be false. In rev-vdW-DF2 CoCl2's dose is over 10,000 times its vapour pressure at 50 to 225 °C, so it would probably just condense there. The model doesn't let it, so any growth there may be false. In rev-vdW-DF2 at 50 to 400 °C a dose converts or removes nearly all of the main solid in the one layer within reach, so with a deeper reach it might go on.", "rev-vdW-DF2": {"outcomes": {"50 to 175 °C": "self-limited growth; a dose converts or removes nearly all of the main solid within reach, so the amounts may depend on that assumed depth", "200 to 275 °C": "unlimited growth, with solid CoCl2 favoured; a dose converts or removes nearly all of the main solid within reach, so the amounts may depend on that assumed depth", "300 to 650 °C": "unlimited growth; a dose converts or removes nearly all of the main solid within reach, so the amounts may depend on that assumed depth"}, "°C": [100, 150, 200, 250, 300, 350, 400], "Co in a cycle": [22, 25, 37, 49, 49, 52, 61], "Si in a cycle": [44, 50, 74, 98, 97, 100, 120], "Co from the precursor alone": [0.0058, 0, 0.02, 0.19, 1.2, 5.0, 14]}, "r²SCAN+rVV10": {"outcomes": {"50 to 225 °C": "self-limited growth; a dose converts or removes nearly all of the main solid within reach, so the amounts may depend on that assumed depth", "250 to 275 °C": "unlimited growth, with solid CoCl2 favoured; a dose converts or removes nearly all of the main solid within reach, so the amounts may depend on that assumed depth", "300 to 650 °C": "unlimited growth; a dose converts or removes nearly all of the main solid within reach, so the amounts may depend on that assumed depth"}, "°C": [100, 150, 200, 250, 300, 350, 400], "Co in a cycle": [15, 16, 21, 46, 50, 50, 49], "Si in a cycle": [30, 33, 42, 92, 99, 100, 98], "Co from the precursor alone": [0, 0.008, 0, 0, 0, 0, 0]}, "optB88-vdW": {"outcomes": {"50 to 125 °C": "self-limited growth; a dose converts or removes nearly all of the main solid within reach, so the amounts may depend on that assumed depth", "150 to 275 °C": "unlimited growth, with solid CoCl2 favoured; a dose converts or removes nearly all of the main solid within reach, so the amounts may depend on that assumed depth", "300 to 650 °C": "unlimited growth; a dose converts or removes nearly all of the main solid within reach, so the amounts may depend on that assumed depth"}, "°C": [100, 150, 200, 250, 300, 350, 400], "Co in a cycle": [24, 37, 51, 48, 47, 47, 47], "Si in a cycle": [48, 74, 100, 96, 94, 94, 93], "Co from the precursor alone": [0, 0, 0, 0.0095, 0.072, 0.36, 1.1]}, "RPBE": {"outcomes": {"50 to 650 °C": "self-limited growth; a dose converts or removes nearly all of the main solid within reach, so the amounts may depend on that assumed depth"}, "°C": [100, 150, 200, 250, 300, 350, 400], "Co in a cycle": [18, 18, 18, 22, 21, 22, 27], "Si in a cycle": [35, 36, 35, 44, 42, 44, 55], "Co from the precursor alone": [0, 0, 0, 0.024, 0, 0, 0]}, "rev-vdW-DF2, if every adsorbate crowds every other": {"50 to 125 °C": "no growth of CoSi2, with solid CoCl2 favoured", "150 °C": "no growth of CoSi2", "175 to 225 °C": "self-limited growth; a dose converts or removes nearly all of the main solid within reach, so the amounts may depend on that assumed depth", "250 °C": "self-limited growth, off the film's composition; a dose converts or removes nearly all of the main solid within reach, so the amounts may depend on that assumed depth", "275 to 350 °C": "self-limited growth; a dose converts or removes nearly all of the main solid within reach, so the amounts may depend on that assumed depth", "375 to 650 °C": "unlimited growth; a dose converts or removes nearly all of the main solid within reach, so the amounts may depend on that assumed depth"}, "rev-vdW-DF2, if a metal atom can join or leave the film with one halogen, as at a kink": {"50 to 175 °C": "self-limited growth; a dose converts or removes nearly all of the main solid within reach, so the amounts may depend on that assumed depth", "200 to 275 °C": "unlimited growth, with solid CoCl2 favoured; a dose converts or removes nearly all of the main solid within reach, so the amounts may depend on that assumed depth", "300 to 650 °C": "unlimited growth; a dose converts or removes nearly all of the main solid within reach, so the amounts may depend on that assumed depth"}}, "one_simulated_cycle": {"about": "Cycle 100 of rev-vdW-DF2's simulation at 125 °C, on each nm². Only the largest amounts are given.", "doses": [{"dose": "CoCl2", "gases_given_off_less_taken_up": {"SiCl4(g)": 11, "[CoCl2]2(g)": -10, "CoCl2(g)": -3.3, "SiCl2(g)": 0.43}, "left_after_its_purge": {"Cl*": 8.9, "Co*": 5.0, "CoCl*": 0.52}, "change_in_solids": {"Co2Si(s)": 12, "CoSi2(s)": -5.0, "Co(s)": 0.52}}, {"dose": "SiH4", "gases_given_off_less_taken_up": {"H2(g)": 120, "SiH4(g)": -61, "SiCl2(g)": 0.99}, "left_after_its_purge": {"Si*": 13, "Cl*": 6.1, "Co*": 2.0, "SiCl*": 1.4}, "change_in_solids": {"CoSi2(s)": 29, "Co2Si(s)": -12, "Co(s)": -0.52}}]}, "simulated_window_up_to_400_°C": {"rev-vdW-DF2": "50 to 175 °C", "r²SCAN+rVV10": "50 to 225 °C", "optB88-vdW": "50 to 125 °C", "RPBE": "50 to 400 °C", "agreement": "All have one, and share 50 to 125 °C.", "rev-vdW-DF2, if every adsorbate crowds every other": "175 to 225 and 275 to 350 °C", "rev-vdW-DF2, if a metal atom can join or leave the film with one halogen, as at a kink": "50 to 175 °C", "caveat": "Within rev-vdW-DF2's window, a long dose of the precursor by itself favours solid CoCl2. So it would condense at this pressure.", "solids_within_a_cycle": "At 125 °C rev-vdW-DF2 favours solid CoCl2 after CoCl2, by 0.15 eV an atom. The model keeps such atoms on top, for another dose to remove, so a real film may be less pure, or that solid."}}